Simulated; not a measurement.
{"formula": "Sr3CrTa2O9", "space_group": "P-3m1", "property": "relaxed structure and formation energy", "method": {"name": "r²SCAN+U (U = 1 eV on Cr)", "program": "dft", "known_error": "On oxides and halides with a U in our tests, it missed measured formation enthalpies by 0.03 eV per atom and volumes by 1% on average. Its competing phases and elements may have used any of our builds. Put on one zero, their energies agreed within 0.13 meV per atom in nine of ten, but about one magnetic run in fifty ended in another state."}, "notes": ["A learned potential took the relaxation's first steps, and DFT finished it. No distortion of lower symmetry was looked for, except any that an order of spins or orbitals brings, so the crystal may be unstable against one.", "The values with spin–orbit coupling rest on a further run, with no atom moved and the spins started along c. All the others leave it out.", "The hull is built from a list of measured and predicted phases of these elements, in the same method. Most of those were relaxed by a learned potential and then loosely by DFT, which in a few left the potential's cell as it was.", "The energies of the metals with a U, and of O₂, F₂ and Cl₂, each have a shift that is fitted to measured formation enthalpies.", "The states at the Fermi level are averaged over about 0.1 eV.", "A label such as Sr1 counts that element's sites, in the structure's order.", "The formation energy is relative to fcc Sr (ferromagnetic in r²SCAN, unlike the real metal; the moments lower that metal by about 8 meV per Sr atom), Cr's fitted energy, bcc Ta and O₂'s fitted energy.", "Our list of phases has no other structure of this formula, so none was compared.", "r²SCAN+U can choose the wrong magnetic order, or give one to a crystal that really has none."], "caution": "Some of these results are doubtful; see the notes after them.", "values": {"formation_energy_eV_per_atom": -3.205, "energy_above_hull_meV_per_atom": 46, "band_gap_eV": 0.0, "states_at_fermi_level_per_eV_per_atom": 0.12, "unenhanced_sommerfeld_coefficient_mJ_per_K2_per_mol_of_atoms": 0.29, "density_g_per_cm3": 7.23, "volume_Å3_per_atom": 12.57, "magnetic_order": "ferromagnetic", "kind_of_order_is_decided_in_this_method": true, "net_moment_μB_per_formula_unit": 2.0, "formation_energy_with_spin_orbit_eV_per_atom": -3.204, "band_gap_with_spin_orbit_eV": 0.0, "states_at_fermi_level_with_spin_orbit_per_eV_per_atom": 0.13, "dimensions_of_bonding": 3, "is_polar": false, "nearest_neighbours_Å": {"Ta–O": 1.96, "Cr–O": 1.98, "Sr–O": 2.77}, "neighbours": {"Sr1": "12 O at 2.81 Å [SrO₁₂ cuboctahedron]", "Sr2": "12 O (3 at 2.77, 6 at 2.81 and 3 at 2.85 Å) [SrO₁₂ cuboctahedron]", "Cr": "6 O at 1.98 Å [CrO₆ octahedron]", "Ta": "6 O (3 at 1.96 and 3 at 2.02 Å) [TaO₆ octahedron]", "O1": "2 Ta at 2.02 Å (180° apart) and 4 Sr (2 at 2.81 and 2 at 2.85 Å)", "O2": "1 Ta at 1.96 Å, 1 Cr at 1.98 Å (Ta–O–Cr 178°) and 4 Sr (1 at 2.77 and 3 at 2.81 Å)"}, "shortest_distances_of_other_pairs_Å": {"Sr–Ta": 3.34, "Sr–Cr": 3.42, "Sr–Sr": 3.92, "Cr–Ta": 3.94}, "lowest_mixture_of_other_formulas": [{"formula": "Sr5Ta4O15", "space_group": "P-3c1", "share_of_atoms": 0.533, "formation_energy_eV_per_atom": -3.421, "structure_is_from": "the Materials Project"}, {"formula": "Sr2CrTaO6", "space_group": "Fm-3m", "share_of_atoms": 0.444, "formation_energy_eV_per_atom": -3.208, "structure_is_from": "the Materials Project"}, {"formula": "Cr", "share_of_atoms": 0.022}], "energy_above_that_mixture_meV_per_atom": 46}, "structure": {"cell": {"a": 5.618, "c": 6.896}, "sites": [["Sr", "1a", 0, 0, 0], ["Sr", "2d", "1/3", "2/3", 0.3406], ["Cr", "1b", 0, 0, 0.5], ["Ta", "2d", "1/3", "2/3", 0.8246], ["O", "3e", 0.5, 0, 0], ["O", "6i", 0.1659, 0.8341, 0.6661]], "relaxed_in": "r²SCAN+U (U = 1 eV on Cr)", "before_relaxation": {"source": "a calculated one from the Alexandria database", "space_group": "P-3m1", "cell": {"a": 5.683, "c": 6.973}, "sites": [["Sr", "1a", 0, 0, 0], ["Sr", "2d", "1/3", "2/3", 0.3415], ["Cr", "1b", 0, 0, 0.5], ["Ta", "2d", "1/3", "2/3", 0.8261], ["O", "3e", 0.5, 0, 0], ["O", "6i", 0.1664, 0.8336, 0.6669]]}}, "notes_on_the_results": {"notes": ["Through its 12 O, Sr1 shares faces with 6 Sr, 2 Cr and 6 Ta, and corners with 12 Sr. Through its 12 O, Sr2 shares faces with 6 Sr, 3 Cr and 5 Ta, and corners with 12 Sr. Through its 6 O, Cr shares faces with 8 Sr, and corners with 6 Ta. Through its 6 O, Ta shares faces with 8 Sr, and corners with 3 Cr and 3 Ta (Ta–O–Ta 180°).", "The lowest calculated mixture of competing phases rests on the fitted energy of Cr, with which that metal's compounds are usually off by 0.1 eV for each of its atoms, and seldom by over 0.3. Alloys and other metal-rich compounds of Cr are left out in r²SCAN+U, and one of them might lower the mixture.", "The Cr ions lie on a symmetry axis and, by a rough count from the net moment, may have their d level partly filled. Uniform strains that split it led to no clearly lower state, but no run started from a Jahn–Teller distortion that alternates from ion to ion. So r²SCAN+U could have missed a gap that needs such a distortion, or an order of the orbitals or charges.", "Occupations of the d shells' natural orbitals, out of 1 for each spin, with U = 1 eV on Cr: Cr, majority 0.97 × 3, 0.27 × 2 and minority 0.23 × 2, 0.17 × 3.", "The electrons with a U may settle in several states, and this is the lowest that a search found in this cell.", "Its Fermi level lies about 0.9 eV above a gap of about 1.9 eV, with 1 electron between them for every 15 atoms.", "The crystal comes out as a metal with its U, which suits insulators: a U favours moments, and an order of charges or orbitals that would open a gap can be missed."]}, "run_times": {"relaxation_and_ground_state": ["The learned potential PET-OMat, first guess at the structure, which DFT may not use (15 atoms): 7 s on 4 vCPUs (Intel Xeon).", "r²SCAN+U single point, 7 runs (15 atoms): from 8 s (36 k-points, spin-polarised, light settings) to 18 s (144 k-points, spin-polarised, light settings) on 4 vCPUs, summing to 97 s.", "r²SCAN+U single point, 9 runs (spin-polarised): from 9 s (15 atoms, 5×5×5 k-mesh, light settings) to 53 s (60 atoms, 162 k-points) on 16 vCPUs (AMD EPYC), summing to 3.0 min.", "r²SCAN+U search for the lowest filling of the orbitals, 2 runs (15 atoms, 18 k-points, spin-polarised, light settings): 10 to 11 s each on 4 vCPUs (Intel Xeon).", "r²SCAN+U relaxation, 3 runs (spin-polarised, 5 steps): from 20 s (15 atoms, 288 k-points) to 59 s (60 atoms, 98 k-points) on 16 vCPUs (AMD EPYC), summing to 1.7 min.", "r²SCAN+U single point with band energies, 2 runs (15 atoms, 525 k-points, spin-polarised): 13 s (bands at 19 k-points) and 29 s (bands at 131 k-points) on 16 vCPUs (AMD EPYC).", "r²SCAN+U single point with density of states (15 atoms, 5×5×5 k-mesh, 10×10×10 k-mesh for the density of states, spin-polarised): 11 s on 16 vCPUs (AMD EPYC).", "r²SCAN+U+SOC single point with density of states (15 atoms, 5×5×5 k-mesh, 10×10×10 k-mesh for the density of states): 44 s on 16 vCPUs (AMD EPYC).", "Together these used 1.8 vCPU-hours."]}}